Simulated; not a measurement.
{"formula": "YAg3Ni4O12", "space_group": "Im-3", "property": "magnetocrystalline anisotropy and orbital moments", "method": {"name": "r²SCAN with spin–orbit coupling, by second variation with a local stand-in for r²SCAN's exchange–correlation kernel in the spins' response", "program": "dft", "known_error": "On 20 ferromagnetic metals in our tests, given their measured structures and orders, it had the measured easy direction for 15 and the anisotropy constant within a factor of two for 10, but another order can reverse its sign."}, "notes": ["The finest k-mesh has 216 points, with 116 empty bands and a smearing of 0.1 eV.", "By its cubic symmetry the crystal has no anisotropy of second order.", "The remaining notes are on the crystal's structure and ground state.", "r²SCAN+U can choose the wrong magnetic order, or give one to a crystal that really has none."], "caution": "The crystal's structure or ground state is in some doubt; see the notes after the results.", "values": {"anisotropy_constant_MJ_per_m3": null}, "structure": {"cell": {"a": 7.373}, "sites": [["Ag", "6b", 0, 0.5, 0.5], ["Y", "2a", 0, 0, 0], ["Ni", "8c", 0.25, 0.25, 0.25], ["O", "24g", 0, 0.1782, 0.2931]], "relaxed_in": "r²SCAN+U (U = 2.4 eV on Ni)", "starting_structure": "a calculated one from the Open Quantum Materials Database"}, "ground_state": {"method": "r²SCAN+U", "program": "dft", "energy_above_hull_meV_per_atom": 0, "magnetic_order": "ferromagnetic"}, "notes_on_the_results": {"notes": ["None of the figures below is given as a value, since it is an oxide or a halide that comes out as a metal, which is often false and then spoils the anisotropy.", "Spin–orbit coupling is added to the collinear state by second variation. In r²SCAN the spin moments within atomic spheres are Ni 0.96 μB. This calculation leaves out the U, so its moments and gap differ from the ground state's. The net spin moment gives μ₀M = 0.23 T.", "Orbital moments within atomic spheres, in second variation, with the spins along a, and positive where parallel to the atom's spin: Ni 0.039 μB.", "The remaining notes are on the crystal's structure and ground state.", "The Ni ions lie on a symmetry axis and, by a rough count from the net moment, may have their d level partly filled, and no run started from a Jahn–Teller distortion that alternates from ion to ion. So r²SCAN+U could have missed a gap that needs such a distortion, or an order of the orbitals or charges.", "The crystal comes out as a metal with its U, which suits insulators: a U favours moments, and an order of charges or orbitals that would open a gap can be missed."]}, "run_times": {"this_property": ["r²SCAN single point with force-theorem magnetic anisotropy (20 atoms, 6×6×6 k-mesh, spin-polarised): 32 s on 16 vCPUs (AMD EPYC)."]}}